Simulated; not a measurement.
{"formula": "NaBa2NpO6", "space_group": "Fm-3m", "property": "refractive index and optical absorption", "method": {"name": "r²SCAN with spin–orbit coupling, by independent particles, with the shift that would give HSE06's gap without the coupling, and without excitons, local fields or phonons", "program": "dft", "known_error": "In our tests it missed 15 measured gaps of compounds of Tl, Pb or Bi by 0.4 eV on average, mostly too low, and eight refractive indices were 4% too high."}, "notes": ["Each transition is smeared by 0.1 eV, which limits how well an onset is placed.", "The remaining notes are on the crystal's structure and ground state.", "Where empty 5f levels set the gap, that in r²SCAN can be far narrower than a hybrid functional's, and we haven't tested it against measurement.", "With spin–orbit coupling a gap in r²SCAN is usually too narrow, so it needn't be nearer the real one than the gap without."], "caution": "Some of these results are doubtful; see the notes after them.", "structure": {"cell": {"a": 8.555}, "sites": [["Na", "4a", 0, 0, 0], ["Ba", "8c", 0.25, 0.25, 0.25], ["Np", "4b", 0.5, 0.5, 0.5], ["O", "24e", 0.2657, 0, 0]], "relaxed_in": "r²SCAN", "starting_structure": "a guess, made by putting other elements into another crystal's structure, and relaxing or resizing it with learned potentials"}, "values": {"refractive_index_at_long_wavelengths": 1.98, "electronic_permittivity": 3.92, "refractive_index_at_589_nm": 2.03, "abbe_number": 21, "onset_of_direct_absorption_at_1_per_μm_eV": 2.98, "onset_above_band_gap_eV": 0.19, "onset_of_direct_absorption_at_10_per_μm_eV": 4.84, "direct_absorption_at_589_nm_per_μm": 0, "efficiency_of_an_ideal_solar_cell_0.5_μm_thick_by_direct_absorption_percent": 4.6}, "ground_state": {"method": "r²SCAN", "program": "dft", "energy_above_hull_meV_per_atom": 0, "magnetic_order": "none"}, "notes_on_the_results": {"notes": ["Every transition is moved up by 1.80 eV, which without the coupling would make the least direct gap 3.16 eV, as in HSE06. The coupling narrows r²SCAN's least direct gap by 0.36 eV, to 1.00 eV, which the shift makes 2.80 eV. It narrows r²SCAN's band gap by 0.35 eV, and the same change turns the 3.15 eV in HSE06 into 2.80 eV.", "Up to 10 eV, the mean ε₂, smoothed by 0.1 eV, has 6 peaks, of which the lowest in energy and the most prominent are 0.21 at 3.1 eV, 4.1 at 5.1 eV, 6.2 at 7.7 eV and 7.1 at 9.2 eV.", "Sunlight (AM1.5G) offers 3.1 mA/cm² above the band gap of 2.80 eV, of which a film 500 nm thick on a mirror, with no reflection at its front, absorbs 2.0. With only the radiative loss of a perfect absorber with that gap, a film's efficiency would be 4.6%. That is as uncertain as the absorption near the edge.", "Without the coupling, by the same functional and shift, absorption would reach 1 per μm at 3.85 eV, which is 0.70 eV above its band gap of 3.15 eV; the index at 589 nm would be 2.04; the Abbe number would be 25.6; a film's efficiency would be 0.4%.", "With an empty 5f shell, the real absorption can begin far under HSE06's gap. UO₃'s begins about 1 eV under it (Wei et al., Chem. Sci. 16, 6744, 2025), and uranyl salts absorb from 2.5 eV (Skrodzki et al., Sci. Rep. 8, 11629, 2018), though our HSE06 gives UO₂F₂ a gap of 5.0 eV. The shift exceeds the unshifted direct gap with the coupling, so the strength of the absorption near the edge is uncertain. r²SCAN misplaces the f levels of Np, so the transitions from or to them are unreliable."]}, "run_times": {"this_property": ["HSE06 single point with band energies (10 atoms, 5×5×5 k-mesh, bands at 7 k-points): 57 s on 16 vCPUs (AMD EPYC).", "r²SCAN+SOC single point with band energies (10 atoms, 4×4×4 k-mesh, with a search for the band edges over many further k-points): 41 s on 16 vCPUs (Intel Xeon).", "r²SCAN+SOC single point with independent-particle optics (10 atoms, 5×5×5 k-mesh, 30×30×30 k-mesh for the optics, 110 empty bands): 38 min on 16 vCPUs (Intel Xeon).", "r²SCAN single point with independent-particle optics (10 atoms, 5×5×5 k-mesh, 30×30×30 k-mesh for the optics, 55 empty bands): 1.9 min on 16 vCPUs (Intel Xeon).", "r²SCAN single point with independent-particle optics (10 atoms, 5×5×5 k-mesh, 55 empty bands, k·p interpolation between the k-points): 2.3 min on 4 vCPUs (Intel Xeon).", "Together these used 11 vCPU-hours."]}}